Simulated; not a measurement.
{"formula": "SrCa3Cu2O6", "space_group": "Cm", "property": "band gap", "method": {"name": "HSE06, without phonons or spin–orbit coupling", "program": "dft", "known_error": "In our tests on nine magnetic oxides of copper, HSE06's gap was always wider than the measured one, by 1.4 eV on average."}, "notes": ["Whether the gap is direct is judged in the zone of the magnetic cell, which is twice as large as the crystal's primitive cell and folds its bands.", "Excitations within a partly filled d shell can absorb light far below this gap.", "The remaining notes are on the crystal's structure and ground state.", "r²SCAN can choose the wrong magnetic order, or give one to a crystal that really has none."], "structure": {"cell": {"a": 12.707, "b": 3.81, "c": 6.638, "beta": 105.09}, "sites": [["Sr", "2a", 0, 0, 0], ["Ca", "2a", -0.0013, 0, 0.4995], ["Ca", "2a", 0.2966, 0, 0.1508], ["Ca", "2a", 0.2977, 0, 0.6468], ["Cu", "2a", 0.6478, 0, 0.8145], ["Cu", "2a", 0.6495, 0, 0.334], ["O", "2a", 0.1521, 0, 0.3342], ["O", "2a", 0.151, 0, 0.816], ["O", "2a", 0.4887, 0, 0.2563], ["O", "2a", 0.4881, 0, 0.7321], ["O", "2a", 0.8043, 0, 0.9033], ["O", "2a", 0.8082, 0, 0.4039]], "relaxed_in": "r²SCAN", "starting_structure": "a calculated one from the Materials Project"}, "values": {"band_gap_eV": 3.21, "gap_type": "indirect", "least_direct_gap_eV": 3.43, "sizes_of_the_largest_moments_within_atomic_spheres_μB": {"Cu": 0.64}}, "ground_state": {"method": "r²SCAN", "program": "dft", "energy_above_hull_meV_per_atom": 11, "band_gap_eV": 1.06, "magnetic_order": "antiferromagnetic"}, "run_times": {"this_property": ["HSE06 single point with band energies (24 atoms, 24 k-points, bands at 9 k-points, spin-polarised): 2.0 min on 16 vCPUs (AMD EPYC)."]}}